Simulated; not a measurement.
{"formula": "Pd5AgAl6", "space_group": "P2/m", "property": "optical response and colour of a metal", "method": {"name": "r²SCAN", "program": "dft", "known_error": "In our tests on 21 metals, its reflectance near 633 nm missed the measured one by 4 percentage points in the median, but by 19 to 28 in copper, TiN and AuAl₂, and in an earlier test by 38 in VN."}, "notes": ["The spectrum is that of independent particles, without local fields or spin–orbit coupling. The free electrons' damping isn't calculated, but taken as 0.1 eV. The transitions between bands are smeared by 0.1 eV, and their lifetimes, which would smooth peaks and dips, are left out.", "A reflectance is a flat surface's at normal incidence, and the colour is that of its mirror reflection in daylight. They and ε are means over polarisations. The film is free-standing and has that mean ε, and the sunlight is AM1.5G. The sphere is far smaller than the wavelength, and a value for a range is a mean over photon energy. The dip is the lowest clear local minimum from 390 to 750 nm, and its place is only rough.", "The lowest plasmon is taken as the first energy at which ε₁ rises through zero with an ε₂ under 2, or under 5 if that zero is sharp. The strongest peak of energy loss can lie far higher."], "structure": {"cell": {"a": 4.334, "b": 6.144, "c": 6.866, "beta": 108.15}, "sites": [["Pd", "1a", 0, 0, 0], ["Pd", "2m", 0.3346, 0, 0.6695], ["Pd", "2n", 0.3344, 0.5, 0.6695], ["Ag", "1b", 0, 0.5, 0], ["Al", "2j", 0.5, 0.2418, 0], ["Al", "4o", 0.1708, 0.2465, 0.341]], "relaxed_in": "r²SCAN", "starting_structure": "a calculated one from the Alexandria database"}, "values": {"unscreened_plasma_energy_of_free_electrons_eV": 7.53, "least_unscreened_plasma_energy_over_polarisations_eV": 7.31, "polarisation_of_plasmon_and_onset": "none, as they are those of the mean ε", "lowest_plasmon_eV": 2.17, "interband_onset_eV": null, "width_of_clear_window_above_plasmon_eV": 0.0, "reflectance_percent": {"450 nm": 40, "550 nm": 18, "633 nm": 82, "650 nm": 86}, "permittivity_at_633_nm": {"ε1": -5.7, "ε2": 1.6}, "dip_in_reflectance": {"wavelength_nm": 560, "reflectance_percent": 17}, "interband_ε2": {"0.5 eV": 20, "0.75 eV": 6.1, "1 eV": 2.8, "1.25 eV": 1.6, "1.5 eV": 1.1, "2 eV": 0.94, "3 eV": 11, "5 eV": 5.5}, "plasmonic_quality_−ε1/ε2_at_633_nm": 3.5, "colour_CIELAB": {"L*": 66, "a*": 42, "b*": -5, "C*": 43}, "sunlight_absorbed_by_an_opaque_piece_percent": 27, "daylight_through_a_10_nm_film_percent": 67, "width_of_hyperbolic_range_eV": 0.0, "absorption_of_a_small_sphere_in_water_um2_per_um3": {"400 to 700 nm": 29, "700 to 1350 nm": 1.5}, "mean_interband_ε2_from_800_to_2500_nm": 4.6}, "ground_state": {"method": "r²SCAN", "program": "dft", "energy_above_hull_meV_per_atom": 49, "magnetic_order": "none"}, "notes_on_the_results": {"notes": ["The free electrons' plasma energy is 7.53 eV (7.8 along a, 7.5 along b and 7.3 perpendicular to the ab plane). With the transitions between bands, the lowest plasmon lies at 2.17 eV, where the mean ε₁ rises through zero and ε₂, with the free electrons' part, is 2.4. With such a loss a zero counts only if its width is under a fifth of its energy, and this one's width is 0.19 eV, which depends on the assumed damping.", "Up to 8 eV, the mean ε₂ of the transitions between bands has a local peak of 11 at 3.0 eV. It is already over 1 at 0.3 eV, the lowest energy that is looked at, so no onset is given. But it falls under 1 higher up. Counting only energies below 5 eV, it stays there longest from 1.65 eV, and that stretch ends at 2.02 eV. It is over 1 at the plasmon, so no clear window, in which it would stay under 1, opens there.", "At 633 nm, depending on the polarisation, the reflectance runs from 81 to 84%, a contrast of 3 points.", "Between 0.5 and 5 eV, a small sphere of it in water absorbs with its most prominent peak at 2.04 eV, where its cross-section for each volume is 128 μm² per μm³ and ε is −3.5 + 1.4i for the polarisation that absorbs most. The sphere's plasmon needs ε₁ near −3.5 and a small ε₂.", "From 3.19 eV to 3.36 eV, ε₁ is negative for one polarisation and positive for another, and that is the widest of several such stretches. But to count as hyperbolic it has to be larger in size than ε₂ in both, and no such range is 0.05 eV wide. Within that stretch it comes nearest at 3.29 eV, where ε is −0.21 + 11i at 30° from c and 0.22 + 11i at 12° from a.", "The remaining notes are on the crystal's structure and ground state.", "The crystal's structure is within 0.1 Å of space group Cmmm."]}, "run_times": {"this_property": ["r²SCAN single point with independent-particle optics (12 atoms, 350 k-points, 175-point k-mesh for the optics, 145 bands, k·p interpolation between the k-points): 49 s on 16 vCPUs (AMD EPYC)."]}}